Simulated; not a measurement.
{"material": "amorphous Ge₂₅Se₆₀Te₁₅", "nominal_atomic_percent": {"Ge": 25.0, "Se": 60.0, "Te": 15.0}, "how_its_cells_were_made": "A learned potential (a NEP) cooled 6 melts of about 100 atoms (starting temperature 1200 K) at 0.7 K/ps, under 0.3 GPa, and another, PET-MAD, annealed them. VASP, in r²SCAN+rVV10 without spin, then relaxed each glass's atoms and volume at 0 K. The melts were cooled under a load, which was chosen to bring six trial glasses near their measured densities. So fast a quench leaves more disorder than a real glass has, and the composition may really crystallise or unmix.", "cell": "Number 5 of 6. One cell's values scatter about the glass's.", "atoms_in_the_cell": {"Ge": 25, "Se": 60, "Te": 15}, "structure": {"method": "A learned potential's quench, last relaxed in r²SCAN+rVV10 by our DFT code.", "cubic_cell_side_angstrom": 14.64, "positions_angstrom": {"Ge": [[14.54, 7.27, 3.92], [0.53, 12.16, 0.66], [2.46, 9.3, 5.96], [1.56, 4.57, 12.53], [2.86, 5.27, 3.81], [6.29, 8.04, 12.42], [12.05, 13.23, 13.98], [10.48, 2.33, 3.71], [13.0, 5.11, 11.33], [12.3, 8.59, 10.3], [13.88, 1.4, 12.32], [13.97, 2.41, 8.8], [10.94, 11.97, 10.76], [12.77, 14.48, 2.51], [3.85, 13.65, 1.68], [5.16, 0.21, 12.98], [3.91, 4.93, 1.04], [13.59, 1.36, 5.5], [5.89, 1.93, 1.35], [4.8, 11.8, 9.05], [11.88, 14.12, 8.17], [6.03, 8.38, 9.32], [11.31, 8.39, 3.2], [4.41, 6.86, 6.5], [5.54, 0.56, 9.89]], "Se": [[2.48, 11.66, 6.4], [1.07, 2.57, 13.58], [0.97, 5.61, 5.16], [9.24, 7.25, 2.7], [5.83, 10.13, 7.75], [12.53, 0.7, 0.32], [11.1, 3.52, 1.78], [6.07, 4.25, 1.82], [14.5, 6.18, 12.84], [11.2, 6.62, 11.09], [13.34, 12.15, 2.33], [12.0, 3.13, 5.33], [9.36, 3.07, 0.18], [7.09, 4.97, 11.18], [5.47, 9.36, 14.29], [3.87, 11.56, 2.88], [8.24, 2.94, 4.29], [10.83, 11.8, 0.86], [10.65, 14.6, 3.62], [0.55, 1.1, 10.22], [8.75, 11.78, 14.07], [4.41, 4.69, 5.53], [7.12, 0.53, 11.69], [4.79, 0.7, 3.09], [1.73, 14.24, 0.74], [4.44, 8.57, 4.84], [2.42, 11.68, 8.81], [2.57, 7.73, 7.78], [5.43, 13.12, 14.59], [1.87, 10.3, 0.86], [6.37, 6.55, 7.82], [9.05, 8.17, 0.6], [11.69, 1.75, 8.76], [7.59, 12.68, 3.68], [3.56, 0.28, 11.21], [14.43, 6.79, 1.61], [9.1, 11.79, 9.28], [11.16, 9.96, 11.93], [0.52, 9.47, 4.6], [13.97, 12.07, 13.21], [7.12, 5.96, 13.26], [12.32, 6.82, 4.64], [4.4, 7.82, 10.96], [3.63, 5.54, 13.37], [5.71, 13.76, 8.03], [14.1, 4.82, 9.19], [12.11, 3.14, 12.11], [0.63, 2.35, 6.81], [9.49, 13.77, 8.02], [12.89, 12.51, 9.57], [4.32, 1.99, 14.24], [5.54, 2.7, 8.87], [8.75, 3.97, 8.21], [14.61, 1.02, 3.42], [11.79, 9.0, 8.0], [13.2, 13.78, 6.25], [10.48, 13.77, 12.28], [2.25, 3.66, 2.16], [7.88, 8.77, 10.8], [3.73, 6.93, 2.31]], "Te": [[12.89, 8.76, 1.13], [4.78, 3.68, 11.14], [7.47, 10.21, 1.03], [0.2, 8.93, 10.03], [8.4, 10.56, 4.99], [5.33, 12.34, 4.86], [9.49, 8.02, 7.58], [5.28, 11.49, 11.53], [1.37, 9.42, 12.71], [11.06, 10.64, 4.54], [2.3, 4.58, 9.98], [10.45, 5.43, 6.99], [2.55, 11.82, 11.97], [8.29, 1.97, 6.61], [8.19, 0.89, 0.6]]}}, "density": {"method": "The volume that VASP's r²SCAN+rVV10 gave after the learned potential's quench.", "known_error": "It was about 4% under the measured density in 32 chalcogenide glasses and films.", "g_per_cm3": 4.48}, "thermal_conductivity": {"method": "Calculated by the harmonic theory of Allen and Feldman, in r²SCAN+rVV10 without spin, by our plane-wave PAW DFT code. That relaxed the cell's atoms again at its volume, to 0.003 eV/Å, and found its force constants by perturbation theory, at 300 eV and Γ. They were interpolated to 4×4×4 wavevectors, with the long-ranged forces of the Born charges. A mode's diffusivity sums its couplings to the others by the heat flux, and we gave that sum's delta function a Gaussian's standard deviation of 0.37 meV, which is four spacings of the lower half of the modes. The modes have Bose–Einstein statistics, and the structure is frozen at every temperature. Anharmonicity, the long free paths of sound waves, any electrons' heat and a film's interfaces are left out.", "known_error": "It usually reads low, and it failed its check on changes. For about 35 chalcogenide glasses and films at room temperature, it gave a median of about 0.75 of the measured value, and 0.6 to 1.15 for eight in ten. Most bulk selenides read about 0.7, as did Ge₂Sb₂Te₅, the best-measured film, while one laboratory's films and two Te-rich glasses mostly read high. It followed the changes among bulk Ge–Ga–Se glasses, but among like tellurides it did worse than assuming none. Other temperatures are unchecked, and many such glasses soften or crystallise below 600 K.", "at_300_k_w_per_m_k": 0.139, "along_x_y_and_z_at_300_k_w_per_m_k": [0.118, 0.136, 0.164], "by_temperature_w_per_m_k": {"100 K": 0.126, "150 K": 0.133, "200 K": 0.137, "250 K": 0.138, "300 K": 0.139, "400 K": 0.14, "500 K": 0.141, "600 K": 0.141}}, "dielectric_response": {"method": "Perturbation theory in r²SCAN+rVV10 by our DFT code, on one shifted k-point, with the ions' part from the harmonic modes at Γ. One soft mode can dominate that part in a cell.", "known_error": "These weren't checked against measurements, and defect levels in a quenched cell's gap can inflate them. In 99 chalcogenide cells the electronic constant was a median 6% above that of a method in VASP, and the static one 9%.", "electronic_dielectric_constant": 7.8, "static_dielectric_constant": 12.7, "mean_born_charges_e": {"Ge": 2.37, "Se": -1.09, "Te": 0.43}}, "run_times": ["r²SCAN+rVV10 relaxation, perturbation theory with a field and Allen–Feldman sums in our DFT code (100 atoms): 1,164 s on 16 vCPUs (AMD EPYC)."]}